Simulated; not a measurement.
{"material": "amorphous SiO₂/largely crystalline HfO₂ with an oxide layer of 50% Al and 50% Ta", "family": "dipole layers between amorphous silica and largely crystalline hafnia", "design": {"dopant": "Ta", "codopant": "Al", "share": 50}, "added_cations_1e14_per_cm2": {"Al": 3.63, "Ta": 3.63}, "method": "Learned potentials made this structure. NEP89 quenched the two films, and PET-MAD relaxed them, and then, with every mass set to 25 u, melted the middle of the stack at 5000 K, held it at 3200 K for 4.5 ps, cooled it to 1400 K in 9 ps and then to 100 K, and relaxed it. r²SCAN at 500 eV (PAW, Γ point, dipole correction) then relaxed it for up to 12 steps, towards 0.12 eV/Å. Atoms tagged 0 stayed where the potentials put them, and those tagged 2 moved as one body. The undoped stacks' and crystalline oxides' values were calculated beforehand in the DFT code, with the same PAW files. A threshold shift is the vacuum step of a blank, which is the same stack with a layer of HfO₂, less this stack's.", "check_against_measurements": "This method missed its check: for six elements, differences between mean shifts were 0.32 V off, where 0.25 was allowed and predicting no change gives 0.44. That supports a large change's direction, and not its size. The other quantities are unchecked. Measured with Al alone, in other stacks: +40 mV for each 10¹⁴/cm² (Suarez-Segovia et al., IEEE Electron Device Letters), and +0.12 V for 0.56 nm of its oxide (Zheng et al., IEEE Transactions on Electron Devices, 2022).", "limits": "There is no silicon channel, gate metal or fixed charge, and the layer was put at the interface by hand. The potentials have no explicit long-range electrostatics. PET-MAD's energies favour large dipoles more than r²SCAN's do, so it probably exaggerates differences between layers. The slab's free faces can set its gap. The melt's height is fixed by an assumed volume for each oxide, which the added thickness mostly repeats.", "note": "This is one small glass. Its step scatters from glass to glass by 0.6 to 1.2 V, depending on the layer, so only the mean of many is a prediction. A state's shares are as the DFT code divides it among the atoms, and another division would give other shares.", "zero_of_the_shifts": "The blank only adds HfO₂ to HfO₂, which should shift nothing, yet its vacuum step lies 0.26 ± 0.05 V from that of the stack with no layer, for an unknown cause. So the zero of these shifts is unsure by about that much, and those from the blank were mostly more negative than the measured ones.", "threshold_shift_of_all_cells_V": {"mean": 0.101, "standard_error": 0.066, "cells": 125, "mean_from_the_stack_with_no_layer": 0.368}, "r2SCAN": {"vacuum_step_hafnia_less_silica_eV": -1.214, "slab_gap_eV": 3.886, "highest_filled_state_shares": {"O": 0.95, "Si": 0.01, "Hf": 0.03, "Ta": 0.01, "Al": 0.0}, "lowest_empty_state_shares": {"O": 0.34, "Si": 0.01, "Hf": 0.08, "Ta": 0.56, "Al": 0.01}, "threshold_shift_V": -0.709, "largest_force_left_eV_per_angstrom": 0.162, "dopants": {"Al": {"effective_coordination_number": 4.27, "oxygen_bond_angstrom": 1.807, "share_of_its_oxygens_on_Si": 0.19, "share_of_its_oxygens_on_Hf": 0.62}, "Ta": {"effective_coordination_number": 4.97, "oxygen_bond_angstrom": 1.936, "share_of_its_oxygens_on_Si": 0.37, "share_of_its_oxygens_on_Hf": 0.47}}, "Si_O_Si_bridges": 41, "oxygens_on_one_Si": 14, "O_O_bonds": 0}, "structure_from_the_learned_potentials": {"cell_angstrom": [10.5, 10.5, 29.0], "elements": "O O O O O Si O Si O O O O Si O Si O Si O Si O O O O Si O Si Si Si O Si O O O Si O Si Si O Si Si O O Si O O Si O Si O O O O O O O Si Si O O O O Si O O O O O O Si O O Si O O O O Hf O Hf Hf Hf Hf O O O O O O O Hf O O O O O O Hf O Hf Hf O O O O O O Hf O O O O Hf O Hf O O O Hf O Hf O O O O Hf O O O O O Hf Hf Hf O O Hf Hf O O Hf O Hf Hf Hf O O O O Ta Al O O Ta O O O O O O O O Al O Al Ta Al Ta O", "tags": "111010001010100110011111111010010001111111010010001100111010000001000010112111222221212221211121221211112122112121212222221122122212111112112112111111111111111111111111", "positions_angstrom": [[4.224, 1.496, 10.587], [3.647, 5.145, 12.395], [5.429, 6.592, 11.219], [7.817, 4.798, 7.961], [1.658, 5.219, 10.819], [1.522, 1.25, 6.21], [5.402, 3.393, 7.704], [4.64, 0.647, 6.342], [5.499, 9.724, 12.814], [2.52, 8.545, 5.39], [4.24, 4.619, 9.764], [1.077, 5.396, 6.691], [4.539, 0.346, 9.473], [9.558, 6.74, 7.922], [8.636, 4.002, 6.805], [9.97, 0.615, 12.14], [2.15, 4.516, 12.191], [3.071, 0.876, 6.096], [10.462, 2.067, 8.564], [1.091, 4.724, 13.368], [1.703, 8.667, 16.462], [7.447, 6.533, 9.704], [4.242, 1.512, 13.329], [0.907, 6.597, 10.446], [8.444, 2.851, 12.259], [2.75, 7.896, 15.497], [6.456, 9.776, 11.516], [1.106, 8.886, 6.108], [7.748, 5.941, 12.34], [4.436, 5.568, 5.709], [0.708, 10.421, 5.648], [10.027, 1.918, 9.994], [4.964, 9.688, 5.708], [10.241, 6.297, 6.503], [1.336, 2.779, 5.605], [0.893, 7.954, 13.299], [4.764, 5.11, 11.238], [7.396, 0.579, 11.595], [3.32, 1.616, 11.972], [8.557, 1.235, 12.485], [2.055, 7.508, 9.601], [9.919, 5.876, 10.02], [2.011, 4.146, 6.237], [0.706, 9.525, 13.658], [1.316, 8.785, 7.734], [4.153, 4.334, 8.189], [2.176, 0.464, 12.072], [5.995, 3.208, 6.18], [0.04, 7.7, 5.725], [4.352, 5.691, 7.33], [0.684, 7.572, 11.734], [2.379, 7.63, 13.888], [7.597, 3.036, 6.074], [9.241, 5.176, 5.836], [3.095, 10.091, 9.404], [0.833, 0.486, 12.992], [7.022, 6.895, 11.216], [9.753, 3.099, 7.546], [7.35, 8.433, 11.518], [5.626, 4.54, 5.315], [3.855, 8.33, 7.629], [4.02, 8.399, 5.999], [4.667, 7.1, 5.263], [5.421, 1.825, 5.576], [1.115, 1.322, 7.755], [5.653, 9.863, 10.106], [2.792, 3.655, 7.59], [5.012, 0.698, 7.926], [2.661, 8.774, 8.652], [3.067, 4.83, 5.195], [2.47, 2.967, 11.878], [8.626, 5.834, 8.891], [3.595, 9.451, 14.982], [5.79, 0.192, 19.94], [2.215, 1.938, 23.804], [9.556, 9.531, 15.902], [7.478, 4.123, 19.693], [5.77, 5.384, 20.254], [7.464, 8.336, 23.376], [2.213, 5.749, 22.281], [0.464, 8.337, 23.379], [0.465, 3.085, 23.379], [7.465, 6.862, 21.988], [9.021, 0.257, 20.084], [0.464, 9.587, 21.794], [9.388, 8.217, 19.601], [0.465, 1.614, 21.989], [5.715, 7.19, 23.803], [0.465, 4.337, 21.796], [5.573, 6.906, 17.549], [9.212, 9.63, 23.75], [2.268, 4.864, 20.128], [8.448, 3.458, 17.881], [3.571, 4.012, 15.669], [9.213, 1.938, 23.802], [6.113, 3.274, 16.95], [3.965, 8.335, 23.38], [7.463, 1.613, 21.988], [3.884, 9.414, 19.673], [5.714, 5.749, 22.281], [2.143, 0.395, 20.08], [6.535, 9.884, 15.406], [0.174, 10.38, 18.19], [5.863, 2.867, 19.597], [2.214, 7.189, 23.805], [7.498, 0.535, 17.813], [5.713, 0.5, 22.278], [9.214, 7.188, 23.804], [4.948, 1.392, 15.907], [1.813, 6.3, 15.829], [3.962, 4.335, 21.798], [0.586, 9.277, 19.774], [7.464, 9.586, 21.793], [2.459, 4.89, 16.942], [3.962, 9.585, 21.795], [8.676, 4.372, 14.587], [2.212, 9.63, 23.753], [2.213, 0.5, 22.279], [0.464, 6.863, 21.99], [9.214, 0.501, 22.278], [5.714, 1.94, 23.803], [5.713, 4.381, 23.755], [0.458, 5.66, 18.316], [0.848, 3.856, 16.138], [7.464, 3.085, 23.379], [3.964, 1.613, 21.99], [9.164, 2.942, 20.147], [3.964, 6.862, 21.992], [7.462, 4.336, 21.796], [2.211, 4.38, 23.756], [5.399, 1.55, 18.109], [9.214, 5.75, 22.28], [7.456, 9.452, 19.415], [7.251, 5.564, 18.211], [3.82, 0.221, 18.157], [0.046, 5.429, 14.917], [0.365, 4.26, 19.704], [9.214, 4.379, 23.752], [5.382, 8.219, 19.158], [9.062, 6.632, 18.337], [5.714, 9.631, 23.752], [9.41, 1.678, 18.576], [4.183, 4.243, 19.71], [3.964, 3.085, 23.38], [5.946, 4.085, 11.734], [3.543, 2.701, 18.436], [6.297, 3.675, 14.447], [8.206, 0.997, 14.083], [7.391, 4.188, 12.985], [2.28, 1.361, 18.385], [0.814, 1.617, 14.122], [2.25, 8.273, 19.598], [8.204, 0.22, 15.815], [9.116, 5.846, 16.465], [6.4, 5.91, 15.935], [0.823, 2.504, 18.743], [4.107, 7.426, 16.322], [9.524, 1.636, 16.398], [7.534, 8.094, 17.897], [4.135, 5.487, 18.126], [9.117, 5.519, 20.115], [0.715, 10.02, 16.529], [10.253, 7.172, 14.121], [5.006, 3.125, 15.517], [4.918, 0.014, 14.466], [0.651, 2.185, 15.729], [7.581, 4.548, 16.301], [1.685, 1.065, 16.632]]}, "structure_after_r2SCAN": {"cell_angstrom": [10.5, 10.5, 29.0], "elements": "O O O O O Si O Si O O O O Si O Si O Si O Si O O O O Si O Si Si Si O Si O O O Si O Si Si O Si Si O O Si O O Si O Si O O O O O O O Si Si O O O O Si O O O O O O Si O O Si O O O O Hf O Hf Hf Hf Hf O O O O O O O Hf O O O O O O Hf O Hf Hf O O O O O O Hf O O O O Hf O Hf O O O Hf O Hf O O O O Hf O O O O O Hf Hf Hf O O Hf Hf O O Hf O Hf Hf Hf O O O O Ta Al O O Ta O O O O O O O O Al O Al Ta Al Ta O", "tags": "111010001010100110011111111010010001111111010010001100111010000001000010112111222221212221211121221211112122112121212222221122122212111112112112111111111111111111111111", "positions_angstrom": [[4.323, 1.366, 10.625], [3.633, 4.996, 12.389], [5.448, 6.437, 11.264], [7.817, 4.798, 7.961], [1.676, 5.196, 10.797], [1.522, 1.25, 6.21], [5.402, 3.393, 7.704], [4.64, 0.647, 6.342], [5.322, 9.644, 12.501], [2.52, 8.545, 5.39], [4.22, 4.566, 9.765], [1.077, 5.396, 6.691], [4.552, 0.271, 9.439], [9.558, 6.74, 7.922], [8.636, 4.002, 6.805], [9.988, 0.21, 11.868], [2.122, 4.408, 12.143], [3.071, 0.876, 6.096], [10.462, 2.067, 8.564], [1.008, 4.581, 13.27], [1.548, 8.36, 16.28], [7.436, 6.546, 9.666], [4.29, 1.503, 13.339], [0.9, 6.554, 10.406], [8.507, 2.538, 12.054], [2.6, 7.529, 15.37], [6.411, 9.601, 11.32], [1.106, 8.886, 6.108], [7.835, 5.713, 12.183], [4.436, 5.568, 5.709], [0.708, 10.421, 5.648], [10.104, 1.971, 10.017], [4.964, 9.688, 5.708], [10.241, 6.297, 6.503], [1.336, 2.779, 5.605], [0.798, 7.813, 13.232], [4.765, 4.967, 11.252], [7.41, 0.361, 11.28], [3.355, 1.54, 11.956], [8.592, 0.912, 12.215], [2.052, 7.49, 9.59], [9.925, 5.794, 9.98], [2.011, 4.146, 6.237], [0.718, 9.403, 13.667], [1.316, 8.785, 7.734], [4.153, 4.334, 8.189], [2.252, 0.343, 12.094], [5.995, 3.208, 6.18], [0.04, 7.7, 5.725], [4.352, 5.691, 7.33], [0.567, 7.55, 11.654], [2.266, 7.351, 13.743], [7.597, 3.036, 6.074], [9.241, 5.176, 5.836], [3.062, 10.112, 9.377], [0.798, 0.302, 12.833], [7.032, 6.748, 11.212], [9.753, 3.099, 7.546], [7.31, 8.285, 11.566], [5.626, 4.54, 5.315], [3.855, 8.33, 7.629], [4.02, 8.399, 5.999], [4.667, 7.1, 5.263], [5.421, 1.825, 5.576], [1.115, 1.322, 7.755], [5.625, 9.652, 9.906], [2.792, 3.655, 7.59], [5.012, 0.698, 7.926], [2.661, 8.774, 8.652], [3.067, 4.83, 5.195], [2.47, 2.861, 11.775], [8.626, 5.834, 8.891], [3.436, 9.2, 14.76], [5.549, -0.039, 19.652], [1.948, 1.668, 23.489], [9.373, 9.214, 15.699], [7.221, 3.851, 19.396], [5.502, 5.158, 19.928], [7.198, 8.066, 23.062], [1.946, 5.48, 21.967], [0.198, 8.067, 23.064], [0.198, 2.815, 23.064], [7.198, 6.593, 21.674], [8.771, -0.0, 19.777], [0.197, 9.317, 21.48], [9.137, 7.988, 19.3], [0.198, 1.344, 21.674], [5.449, 6.921, 23.488], [0.198, 4.067, 21.481], [5.435, 6.655, 17.306], [8.946, 9.36, 23.435], [2.008, 4.656, 19.825], [8.17, 3.156, 17.586], [3.524, 3.586, 15.033], [8.947, 1.668, 23.488], [5.821, 3.022, 16.583], [3.698, 8.066, 23.065], [7.197, 1.343, 21.674], [3.646, 9.196, 19.363], [5.447, 5.479, 21.966], [1.894, 0.155, 19.772], [6.407, 9.44, 15.098], [0.003, 10.142, 17.882], [5.549, 2.649, 19.262], [1.947, 6.919, 23.49], [7.251, 0.248, 17.511], [5.447, 0.23, 21.964], [8.948, 6.919, 23.489], [4.954, 1.002, 15.687], [1.843, 5.949, 15.711], [3.696, 4.065, 21.483], [0.357, 9.018, 19.462], [7.197, 9.316, 21.478], [2.592, 4.285, 16.485], [3.696, 9.316, 21.481], [8.672, 4.122, 14.367], [1.945, 9.361, 23.438], [1.947, 0.23, 21.965], [0.198, 6.594, 21.675], [8.948, 0.231, 21.963], [5.447, 1.67, 23.489], [5.447, 4.111, 23.44], [0.124, 5.482, 18.078], [0.733, 3.567, 15.941], [7.197, 2.815, 23.064], [3.698, 1.343, 21.675], [8.912, 2.684, 19.844], [3.697, 6.592, 21.678], [7.195, 4.066, 21.481], [1.944, 4.11, 23.441], [5.221, 1.315, 17.777], [8.948, 5.48, 21.965], [7.188, 9.19, 19.136], [7.016, 5.268, 17.906], [3.581, 0.079, 17.886], [-0.026, 5.267, 14.863], [0.122, 4.036, 19.375], [8.947, 4.109, 23.438], [5.163, 7.995, 18.91], [8.805, 6.379, 18.076], [5.448, 9.361, 23.437], [9.169, 1.413, 18.299], [3.918, 4.033, 19.391], [3.698, 2.815, 23.065], [5.939, 3.905, 11.662], [3.191, 2.59, 17.964], [6.42, 3.318, 14.227], [8.144, 0.573, 13.768], [7.518, 3.919, 12.77], [2.008, 1.125, 18.059], [0.545, 1.542, 13.806], [2.033, 8.043, 19.304], [8.029, -0.113, 15.538], [8.876, 5.61, 16.202], [6.215, 5.662, 15.625], [0.563, 2.24, 18.447], [4.041, 7.273, 16.1], [9.28, 1.358, 16.096], [7.27, 7.842, 17.603], [3.983, 5.187, 17.746], [8.818, 5.252, 19.834], [0.562, 9.721, 16.218], [10.174, 7.022, 14.062], [4.93, 2.627, 14.922], [4.819, -0.341, 14.264], [0.388, 1.942, 15.461], [7.34, 4.264, 15.996], [1.462, 0.798, 16.282]]}, "run_times": ["melt and quench of 2 cells with the learned potential PET-MAD, 64 runs (168 atoms): 2,241 to 5,120 s each on 4 vCPUs (AMD EPYC, Intel Xeon).", "r²SCAN relaxation, 128 runs (168 atoms): 85 to 1,260 s each on 16 vCPUs (AMD EPYC, Intel Xeon).", "HSE06 single point, 3 runs (168 atoms): 426 to 1,190 s each on 16 vCPUs (AMD EPYC, Intel Xeon)."]}